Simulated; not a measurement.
{"formula": "Rb3ICl2", "space_group": "P-3m1", "property": "orbital make-up of the electronic states", "method": {"name": "r²SCAN+rVV10, with Löwdin's projections of the states", "program": "our DFT code", "known_error": "In our tests on 61 crystals, our DFT code and VASP agreed within 0.05 eV on a centre and 1 point on a share nine times in ten, but another choice of orbitals often changes a share by 10 to 60% of itself, and typically moves a centre by 0.1 eV, or by 0.3 for an early metal's d and 0.7 for a metal's p."}, "notes": ["Our DFT code projects the states on free atoms' orbitals, made orthogonal by Löwdin's method, and our own script averages over energy, so counts and shares are approximate.", "A shell's centre is the mean energy of the middle 80% of its filled states, over all its element's atoms, and its marks are the means around their 10% and 90% points. Its count includes its share of the bonds, so a formally empty shell has one too.", "Energies are from the valence-band top, and states are counted down to −17 eV. A shell may have gaps between its marks, so its centre is a mean and needn't be a level. Weight in a distant band can pull a mark far out, and the centre too.", "The shares of the highest filled and the lowest empty state are means over any states that are degenerate with them. Those within 0.3 eV can differ, since a flatter band nearby can outweigh that state.", "These states are calculated without spin–orbit coupling, which would split I 5p and Rb 4p.", "The remaining notes are on the crystal's structure and ground state.", "The gap of a halide in r²SCAN+rVV10 is typically 25 to 35% too narrow, by our tests.", "With spin–orbit coupling a gap in r²SCAN+rVV10 is usually too narrow, so it needn't be nearer the real one than the gap without."], "caution": "Some of these results are doubtful; see the notes after them.", "structure": {"cell": {"a": 4.799, "c": 11.776}, "sites": [["Rb", "1a", 0, 0, 0], ["Rb", "2d", "1/3", "2/3", 0.3059], ["I", "1b", 0, 0, 0.5], ["Cl", "2d", "1/3", "2/3", 0.8473]], "relaxed_in": "r²SCAN+rVV10", "starting_structure": "a calculated one from the Open Quantum Materials Database"}, "values": {"filled_shells": {"Rb 4p": {"electrons_per_atom": 6.0, "centre_eV": -9.51, "lower_mark_eV": -9.6, "upper_mark_eV": -9.4}, "I 5p": {"electrons_per_atom": 5.7, "centre_eV": -0.54, "lower_mark_eV": -0.9, "upper_mark_eV": -0.1}, "Cl 3p": {"electrons_per_atom": 5.8, "centre_eV": -1.63, "lower_mark_eV": -1.9, "upper_mark_eV": -1.5}}, "shares_within_0.3_eV_of_the_valence_band_top_percent": {"I 5p": 98, "the rest": 2}, "shares_within_0.3_eV_of_the_conduction_band_bottom_percent": {"Cl 3p": 1, "I 5p": 1, "the rest": 98}, "shares_of_the_highest_filled_state_percent": {"I 5p": 98, "Cl 3p": 1, "the rest": 1}, "shares_of_the_lowest_empty_state_percent": {"the rest": 100}}, "ground_state": {"method": "r²SCAN+rVV10", "program": "our DFT code", "energy_above_hull_meV_per_atom": 15, "magnetic_order": "none"}, "notes_on_the_results": {"notes": ["The highest energy at which Rb 4p holds most of the states is −9.22 eV, and the next band begins 7.15 eV above that.", "The rest of the states lies in shells that aren't named, such as most elements' outer s, or in no orbital, as between the atoms. At the conduction-band bottom it is so large that the named shells are a poor description. Most metals' empty p shells aren't projected on, so their neighbours' counts and shares take in part of that weight."]}, "run_times": {"this_property": ["Our DFT code, r²SCAN+rVV10 single point with density of states (6 atoms, 108 k-points, 845-point k-mesh for the density of states): 14 s on 16 vCPUs (Intel Xeon)."]}}